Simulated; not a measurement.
{"formula": "Ba2CaS2I2", "space_group": "I4/mmm", "property": "band gap", "method": {"name": "HSE06, without phonons or spin–orbit coupling, but for the values that name the coupling", "program": "dft", "known_error": "In our tests on 150 semiconductors to which it gave 1 to 4 eV, HSE06 missed the measured gap by 0.3 eV on average, and was up to about 1 eV too narrow in ionic ones."}, "notes": ["The change that spin–orbit coupling makes to the gap is from HSE06 made self-consistent with it.", "In our tests on 16 gaps under 4 eV, HSE06 with the coupling was 0.2 eV narrower than measured on average, and it can be 1 eV narrower in an ionic crystal.", "Coordinates of k are in the reciprocal axes of the conventional cell."], "structure": {"cell": {"a": 5.276, "c": 17.402}, "sites": [["Ba", "4e", 0, 0, 0.3891], ["Ca", "2a", 0, 0, 0], ["S", "4c", 0, 0.5, 0], ["I", "4e", 0, 0, 0.1846]], "relaxed_in": "r²SCAN+rVV10", "starting_structure": "a calculated one from the Alexandria database"}, "values": {"band_gap_eV": 3.82, "gap_type": "indirect, but nearly direct", "valence_top_at": "Γ", "conduction_bottom_at": "zone-boundary point k = (0, 0, 1)", "least_direct_gap_eV": 3.84, "least_direct_gap_at": "zone-boundary point k = (0, 0, 1)", "band_gap_with_spin_orbit_eV": 3.75, "gap_type_with_spin_orbit": "indirect", "least_direct_gap_with_spin_orbit_eV": 3.79}, "ground_state": {"method": "r²SCAN+rVV10", "program": "dft", "energy_above_hull_meV_per_atom": 52, "band_gap_eV": 3.23, "band_gap_with_spin_orbit_eV": 3.17, "magnetic_order": "none"}, "run_times": {"this_property": ["HSE06 single point with band energies, 2 runs (7 atoms): 16 s (32 k-points, bands at 2 k-points) and 44 s (25 k-points, bands at 1 k-point) on 16 vCPUs (Intel Xeon).", "HSE06+SOC single point with band energies (7 atoms, 25 k-points, bands at 1 k-point): 64 s on 16 vCPUs (Intel Xeon).", "Together these used 33 vCPU-minutes."]}}